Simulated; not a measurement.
{"material": "Cu2ZrAl", "structure_type": "Heusler", "space_group": "Fm-3m (225)", "method": "Plane-wave PAW DFT, on a perfect, fully ordered crystal. r²SCAN, PBEsol and RPBE each relaxed it at 0 K within its space group, and searched its primitive cell for a lower electronic or magnetic state. Each keeps its own lattice. The main method is r²SCAN, whose lattice and moments any further method takes, with no such search. Spin–orbit coupling is left out unless it's named. Each film or square line is a flawless single crystal at 295 K, with the bulk's bands, and with walls that are assumed to scatter every electron diffusely. Grain boundaries, liners, surface states and confinement are left out, so the narrowest widths only show that model's limit. It's solved in the relaxation-time approximation, in which each state takes the transport time of the nearest patch of the Fermi surface in the bulk's full Boltzmann solution for scattering by phonons. A mean is over 192 evenly spread orientations, as for long grains in series.", "lab_check": "This model passed its lab check on elemental metals' films. With diffuse faces the main method differed from 16 measured rises in resistivity of thin single-crystal films, of 6 elemental metals and nearly all from one laboratory, by 39% on average (12 too low), where our limit for passing is 50%, and gave about half of the one magnet's. It differed from 12 less certain values by a factor of 1.5 on average. An earlier study of this model missed a stricter limit on more films. Lines are unchecked. No compound has a firm check.", "conventional_cell_by_method": {"r²SCAN": {"a_A": 6.2039}, "PBEsol": {"a_A": 6.172}, "RPBE": {"a_A": 6.3019}}, "primitive_cell_in_r²SCAN": {"vectors_A": [[0.0, 3.1019, 3.1019], [3.1019, 0.0, 3.1019], [3.1019, 3.1019, 0.0]], "fractional_sites": [["Zr", 0.5, 0.5, 0.5], ["Al", 0.0, 0.0, 0.0], ["Cu", 0.75, 0.75, 0.75], ["Cu", 0.25, 0.25, 0.25]]}, "largest_difference_from_a_fuller_solution_on_the_Cartesian_axes_at_5_to_20_nm_percent": {"r²SCAN": 0.6, "PBEsol": 0.7, "RPBE": 0.6, "r²SCAN with spin–orbit coupling": 0.6}, "widths_nm": [2, 3, 4, 5, 7, 10, 15, 20, 30, 50], "mean_resistivity_uohm_cm": {"r²SCAN": {"bulk": 16.9, "film": [45.7, 36.6, 31.9, 28.9, 25.4, 22.8, 20.7, 19.6, 18.7, 17.9], "line": [78.9, 58.1, 47.6, 41.3, 34.0, 28.6, 24.4, 22.4, 20.4, 18.9]}, "PBEsol": {"bulk": 17.4, "film": [45.7, 36.8, 32.1, 29.2, 25.8, 23.2, 21.1, 20.1, 19.2, 18.4], "line": [78.2, 57.8, 47.5, 41.3, 34.2, 28.8, 24.8, 22.8, 20.9, 19.4]}, "RPBE": {"bulk": 17.7, "film": [47.1, 37.9, 33.0, 30.0, 26.4, 23.7, 21.5, 20.5, 19.5, 18.7], "line": [81.1, 59.8, 49.1, 42.6, 35.2, 29.6, 25.3, 23.3, 21.3, 19.7]}, "r²SCAN with spin–orbit coupling": {"bulk": 17.0, "film": [45.7, 36.7, 31.9, 29.0, 25.5, 22.8, 20.7, 19.7, 18.7, 18.0], "line": [79.0, 58.1, 47.6, 41.3, 34.1, 28.6, 24.5, 22.4, 20.5, 19.0]}}, "least_and_most_of_the_orientations_tried_in_r²SCAN_uohm_cm": {"film": {"5 nm": [24.9, 31.5], "10 nm": [21.1, 23.8], "20 nm": [19.0, 20.1]}, "line": {"5 nm": [32.9, 43.9], "10 nm": [25.2, 29.6], "20 nm": [21.1, 22.8]}}, "by_top_face_in_r²SCAN_uohm_cm": {"(001), with the current along [110]": {"film": {"5 nm": 25.8, "10 nm": 21.5, "20 nm": 19.1}, "line": {"5 nm": 43.2, "10 nm": 29.2, "20 nm": 22.5}}, "(001), with the current at right angles to [110]": {"film": {"5 nm": 25.8, "10 nm": 21.5, "20 nm": 19.1}, "line": {"5 nm": 43.2, "10 nm": 29.2, "20 nm": 22.5}}, "(110), with the current along [1-10]": {"film": {"5 nm": 31.0, "10 nm": 23.7, "20 nm": 20.1}, "line": {"5 nm": 43.2, "10 nm": 29.2, "20 nm": 22.5}}, "(110), with the current at right angles to [1-10]": {"film": {"5 nm": 24.9, "10 nm": 21.1, "20 nm": 19.0}, "line": {"5 nm": 32.9, "10 nm": 25.2, "20 nm": 21.1}}, "(111), with the current along [10-1]": {"film": {"5 nm": 31.5, "10 nm": 23.8, "20 nm": 20.0}, "line": {"5 nm": 43.9, "10 nm": 29.6, "20 nm": 22.8}}, "(111), with the current at right angles to [10-1]": {"film": {"5 nm": 31.5, "10 nm": 23.8, "20 nm": 20.0}, "line": {"5 nm": 41.6, "10 nm": 28.7, "20 nm": 22.4}}}, "mean_resistivity_of_a_10_nm_line": {"range_across_methods_as_percent_of_their_mean": 3.6, "over_copper's_in_the_same_functional": {"r²SCAN": 3.52, "PBEsol": 3.59, "RPBE": 3.41, "r²SCAN with spin–orbit coupling": 3.52}}, "mean_resistivity_of_a_5_nm_line": {"range_across_methods_as_percent_of_their_mean": 3.2, "over_copper's_in_the_same_functional": {"r²SCAN": 2.84, "PBEsol": 2.88, "RPBE": 2.76, "r²SCAN with spin–orbit coupling": 2.85}}, "run_times": ["r²SCAN relaxation of the crystal, with a search for lower electronic states, in the DFT code (4 atoms): 17 s on 32 vCPUs (AMD EPYC).", "PBEsol relaxation of the crystal, with a search for lower electronic states, in the DFT code (4 atoms): 19 s on 32 vCPUs (AMD EPYC).", "RPBE relaxation of the crystal, with a search for lower electronic states, in the DFT code (4 atoms): 15 s on 32 vCPUs (AMD EPYC).", "r²SCAN phonons and phonon-limited resistivity, in the DFT code (4 atoms): 224 s on 32 vCPUs (AMD EPYC).", "PBEsol phonons and phonon-limited resistivity, in the DFT code (4 atoms): 229 s on 32 vCPUs (AMD EPYC).", "RPBE phonons and phonon-limited resistivity, in the DFT code (4 atoms): 205 s on 32 vCPUs (AMD EPYC).", "r²SCAN with spin–orbit coupling phonons and phonon-limited resistivity, in the DFT code (4 atoms): 1,123 s on 32 vCPUs (AMD EPYC)."]}